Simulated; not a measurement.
{"series": "OH on the dangling bonds in a stack of SiO₂ on the polar faces of GaN", "what_changes": "the site", "about": "These values are gathered from the members' own records, and the series may have further members that aren't given here. A pair of members is compared in the methods that have both. The methods disagree on it if two put it in opposite orders, each by more than any stated margin, and it's otherwise too close to tell if one is within that margin. Signs are counted likewise. A percentage is null where the mean size is within the margin. Agreement between methods doesn't show that they're right.", "quantities": [{"quantity": "the binding energy against the free atoms or radicals, in eV, with the Fermi level at mid-gap in GaN", "methods_and_checks": ["Plane-wave PAW DFT, with waves that fade out about a cutoff of 510 eV and end at 561, the one k-point (¼, ¼, ¼) and 0.01 eV of Gaussian smearing. The meta-GGA r²SCAN and the screened hybrid HSE06 each relaxed all the atoms, at a fixed lattice. The learned potential PET-MAD proposed the forms. Each defect is in its lowest held charge, and a group such as OH is whole unless a note says otherwise. A layer's band edges are calculated apart, in the same functional on a k-mesh, and lined up by the potential at its inner atoms. They are the bulk material's, and lack a thin layer's confinement, though a monolayer's are those of the lone sheet. A crystal's have r²SCAN's shift from spin–orbit coupling, which nothing else has, and a glass's lie in the tails of its bands. Against 10 measured activation energies of H₂'s reaction with dangling bonds and of the H's loss, with zero-point terms, HSE06 was 0.35 eV off on average (16% of their size). That missed our marks, but beat predicting no change between like cases. The others' mean misses were: HISS 0.36 eV (17%), r²SCAN 0.39 eV (18%). At the Si and Ge of a channel, its barriers counted from H₂ in the gas were on average 0.33 eV too low (21%), and its energies to free an H atom 0.48 eV too high (18%). Some of the measured barriers count from H₂ dissolved in the oxide, which could move that first error by 0.1 eV (6%) either way. Those are all in Si, SiGe, SiC or SiO₂, and no other material's, passivant's or step's energy was checked. r²SCAN's anharmonic X–H stretches were on average 2.6% from 12 measured ones, some of them on free surfaces. That failed our check, as it did no better between like cases than predicting no change. Against 10 measured levels of dangling bonds at Si and SiC under SiO₂, HSE06 was 0.58 eV off on average (28% of the gap). That failed our check, as it did no better between like cases than predicting no change. On Si its +1/0 levels were on average 0.31 eV too low (28%), and its 0/−1 levels 0.13 eV too high (12%). On SiC those of a C adatom over a second-layer C, which may not be the measured centre, were 2.01 eV too high (62%). On the hollow site, which was tried afterwards, its +1/0 level was 0.43 eV too low (13%), and its 0/−1 level 0.92 eV too high (28%). Against 46 measured levels of main-group defects in bulk crystals, placed in the middle of such stacks' channels, HSE06 gave a value for 43, and was 0.13 eV off on average (7% of the gap). That missed our marks, but beat predicting no change between like cases. Against 24 measured levels of transition metals placed likewise, HSE06 was 0.18 eV off on average (13% of the gap). That passed our check. Against 9 measured levels in insulators, which are less surely assigned, HSE06 gave a value for 7, and was 0.54 eV off on average (8% of the insulator's calculated gap), mostly too low. That missed our marks, but beat predicting no change between like cases. Against 36 measured valence offsets at insulators, HSE06 was 0.73 eV off on average (36% of their size), mostly too low. That missed our marks, but beat predicting no change between like cases. HSE06's isotropic hyperfine couplings were a median of 22% from 9 measured ones. That missed our marks, but beat predicting no change between like cases. For SiO₂ on the polar faces of GaN, the HSE06 barrier for holes from GaN into amorphous SiO₂, at its (0001) face, is 1.16 eV (53%) under the median of 4 laboratories' measurements, which span 1.4 eV. For SiO₂ on the polar faces of GaN, the HSE06 barrier for holes from GaN into amorphous SiO₂, at its (000-1) face, is 1.60 eV (60%) under the median of 2 laboratories' measurements, which span 1.1 eV. For SiO₂ on the polar faces of GaN, the HSE06 barrier for electrons from GaN into amorphous SiO₂, at its (0001) face, is 0.31 eV (11%) over one laboratory's measurement. For SiO₂ on the polar faces of GaN, the HSE06 barrier for electrons from GaN into amorphous SiO₂, at its (000-1) face, is 1.10 eV (52%) over one laboratory's measurement."], "members": [{"member": "a dangling bond on Ga, backed by three N, at H155, 0.7 Å into the GaN from interface 1, the Ga face, (0001), of GaN under SiO₂", "note": "At mid-gap HSE06 has the charge +1 when bare, and 0 with the passivant. The stack was built round an H atom at this site, so a larger passivant may have less room than one that was there as the insulator grew. In HSE06 the passivant isn't only a cap, as it also bonds to other atoms: in charge 0, Ga149. Such a charge's energies aren't those of one bond.", "HSE06": 3.11, "HISS": 3.21, "r²SCAN": 3.53}, {"member": "a dangling bond on Ga, backed by three N, at H156, 0.6 Å into the GaN from interface 1, the Ga face, (0001), of GaN under SiO₂", "note": "At mid-gap HSE06 has the charge +1 when bare, and 0 with the passivant. The stack was built round an H atom at this site, so a larger passivant may have less room than one that was there as the insulator grew. In HSE06 the passivant isn't only a cap, as it also bonds to other atoms: in charge +2, N122; in charge +1, Ga136; in charge 0, Ga136 and Ga137. Such a charge's energies aren't those of one bond.", "HSE06": 3.19, "HISS": 3.22, "r²SCAN": 3.61}, {"member": "a dangling bond on N, backed by three Ga, at H174, 1.0 Å into the GaN from interface 2, the N face, (000-1), of GaN under SiO₂", "note": "The stack was built round an H atom at this site, so a larger passivant may have less room than one that was there as the insulator grew. In HSE06's charge +2 the group has come apart, as H268 has left it. With the passivant: In HSE06's charge +2 every held start rebonded, so that the defect left the site at which it was made, or spread into the glass. A level to a charge that stayed includes that rearrangement, which needn't be undone when the carrier returns. With the passivant: In r²SCAN charge +1 lies 0.26 eV lower, by its relaxation alone, once the defect has moved to a site nearby, which isn't counted here.", "HSE06": 2.09, "HISS": 2.03, "r²SCAN": 2.11}], "agreement": {"margin": 0.05, "all methods": {"on_each_member's_sign": {"agree": 3, "disagree": 0}, "on_each_pair's_order": {"agree": 2, "disagree": 0, "too_close_to_tell": 1}}, "HISS against HSE06": {"on_each_member's_sign": {"agree": 3, "disagree": 0}, "on_each_pair's_order": {"agree": 2, "disagree": 0, "too_close_to_tell": 1}, "mean_difference": 0.0233, "mean_absolute_difference_as_percent_of_the_mean_size": 2.3, "mean_absolute_difference_in_changes_between_members_as_percent_of_their_mean_size": 14.5}, "r²SCAN against HSE06": {"on_each_member's_sign": {"agree": 3, "disagree": 0}, "on_each_pair's_order": {"agree": 3, "disagree": 0}, "mean_difference": 0.287, "mean_absolute_difference_as_percent_of_the_mean_size": 10.3, "mean_absolute_difference_in_changes_between_members_as_percent_of_their_mean_size": 36.4}}}, {"quantity": "the energy that passivation takes up, in eV, with atoms exchanged with their elements and the Fermi level at mid-gap in GaN", "methods_and_checks": ["Plane-wave PAW DFT, with waves that fade out about a cutoff of 510 eV and end at 561, the one k-point (¼, ¼, ¼) and 0.01 eV of Gaussian smearing. The meta-GGA r²SCAN and the screened hybrid HSE06 each relaxed all the atoms, at a fixed lattice. The learned potential PET-MAD proposed the forms. Each defect is in its lowest held charge, and a group such as OH is whole unless a note says otherwise. A layer's band edges are calculated apart, in the same functional on a k-mesh, and lined up by the potential at its inner atoms. They are the bulk material's, and lack a thin layer's confinement, though a monolayer's are those of the lone sheet. A crystal's have r²SCAN's shift from spin–orbit coupling, which nothing else has, and a glass's lie in the tails of its bands. Against 10 measured activation energies of H₂'s reaction with dangling bonds and of the H's loss, with zero-point terms, HSE06 was 0.35 eV off on average (16% of their size). That missed our marks, but beat predicting no change between like cases. The others' mean misses were: HISS 0.36 eV (17%), r²SCAN 0.39 eV (18%). At the Si and Ge of a channel, its barriers counted from H₂ in the gas were on average 0.33 eV too low (21%), and its energies to free an H atom 0.48 eV too high (18%). Some of the measured barriers count from H₂ dissolved in the oxide, which could move that first error by 0.1 eV (6%) either way. Those are all in Si, SiGe, SiC or SiO₂, and no other material's, passivant's or step's energy was checked. r²SCAN's anharmonic X–H stretches were on average 2.6% from 12 measured ones, some of them on free surfaces. That failed our check, as it did no better between like cases than predicting no change. Against 10 measured levels of dangling bonds at Si and SiC under SiO₂, HSE06 was 0.58 eV off on average (28% of the gap). That failed our check, as it did no better between like cases than predicting no change. On Si its +1/0 levels were on average 0.31 eV too low (28%), and its 0/−1 levels 0.13 eV too high (12%). On SiC those of a C adatom over a second-layer C, which may not be the measured centre, were 2.01 eV too high (62%). On the hollow site, which was tried afterwards, its +1/0 level was 0.43 eV too low (13%), and its 0/−1 level 0.92 eV too high (28%). Against 46 measured levels of main-group defects in bulk crystals, placed in the middle of such stacks' channels, HSE06 gave a value for 43, and was 0.13 eV off on average (7% of the gap). That missed our marks, but beat predicting no change between like cases. Against 24 measured levels of transition metals placed likewise, HSE06 was 0.18 eV off on average (13% of the gap). That passed our check. Against 9 measured levels in insulators, which are less surely assigned, HSE06 gave a value for 7, and was 0.54 eV off on average (8% of the insulator's calculated gap), mostly too low. That missed our marks, but beat predicting no change between like cases. Against 36 measured valence offsets at insulators, HSE06 was 0.73 eV off on average (36% of their size), mostly too low. That missed our marks, but beat predicting no change between like cases. HSE06's isotropic hyperfine couplings were a median of 22% from 9 measured ones. That missed our marks, but beat predicting no change between like cases. For SiO₂ on the polar faces of GaN, the HSE06 barrier for holes from GaN into amorphous SiO₂, at its (0001) face, is 1.16 eV (53%) under the median of 4 laboratories' measurements, which span 1.4 eV. For SiO₂ on the polar faces of GaN, the HSE06 barrier for holes from GaN into amorphous SiO₂, at its (000-1) face, is 1.60 eV (60%) under the median of 2 laboratories' measurements, which span 1.1 eV. For SiO₂ on the polar faces of GaN, the HSE06 barrier for electrons from GaN into amorphous SiO₂, at its (0001) face, is 0.31 eV (11%) over one laboratory's measurement. For SiO₂ on the polar faces of GaN, the HSE06 barrier for electrons from GaN into amorphous SiO₂, at its (000-1) face, is 1.10 eV (52%) over one laboratory's measurement."], "members": [{"member": "a dangling bond on Ga, backed by three N, at H155, 0.7 Å into the GaN from interface 1, the Ga face, (0001), of GaN under SiO₂", "note": "At mid-gap HSE06 has the charge +1 when bare, and 0 with the passivant. The stack was built round an H atom at this site, so a larger passivant may have less room than one that was there as the insulator grew. In HSE06 the passivant isn't only a cap, as it also bonds to other atoms: in charge 0, Ga149. Such a charge's energies aren't those of one bond.", "HSE06": -2.72, "HISS": -2.98, "r²SCAN": -3.08}, {"member": "a dangling bond on Ga, backed by three N, at H156, 0.6 Å into the GaN from interface 1, the Ga face, (0001), of GaN under SiO₂", "note": "At mid-gap HSE06 has the charge +1 when bare, and 0 with the passivant. The stack was built round an H atom at this site, so a larger passivant may have less room than one that was there as the insulator grew. In HSE06 the passivant isn't only a cap, as it also bonds to other atoms: in charge +2, N122; in charge +1, Ga136; in charge 0, Ga136 and Ga137. Such a charge's energies aren't those of one bond.", "HSE06": -2.8, "HISS": -2.99, "r²SCAN": -3.16}, {"member": "a dangling bond on N, backed by three Ga, at H174, 1.0 Å into the GaN from interface 2, the N face, (000-1), of GaN under SiO₂", "note": "The stack was built round an H atom at this site, so a larger passivant may have less room than one that was there as the insulator grew. In HSE06's charge +2 the group has come apart, as H268 has left it. With the passivant: In HSE06's charge +2 every held start rebonded, so that the defect left the site at which it was made, or spread into the glass. A level to a charge that stayed includes that rearrangement, which needn't be undone when the carrier returns. With the passivant: In r²SCAN charge +1 lies 0.26 eV lower, by its relaxation alone, once the defect has moved to a site nearby, which isn't counted here.", "HSE06": -1.7, "HISS": -1.8, "r²SCAN": -1.66}], "agreement": {"margin": 0.05, "all methods": {"on_each_member's_sign": {"agree": 3, "disagree": 0}, "on_each_pair's_order": {"agree": 2, "disagree": 0, "too_close_to_tell": 1}}, "HISS against HSE06": {"on_each_member's_sign": {"agree": 3, "disagree": 0}, "on_each_pair's_order": {"agree": 2, "disagree": 0, "too_close_to_tell": 1}, "mean_difference": -0.183, "mean_absolute_difference_as_percent_of_the_mean_size": 7.6, "mean_absolute_difference_in_changes_between_members_as_percent_of_their_mean_size": 14.5}, "r²SCAN against HSE06": {"on_each_member's_sign": {"agree": 3, "disagree": 0}, "on_each_pair's_order": {"agree": 3, "disagree": 0}, "mean_difference": -0.227, "mean_absolute_difference_as_percent_of_the_mean_size": 10.5, "mean_absolute_difference_in_changes_between_members_as_percent_of_their_mean_size": 36.4}}}, {"quantity": "the level +1/0 with the passivant, in eV over the valence edge of GaN", "methods_and_checks": ["Plane-wave PAW DFT, with waves that fade out about a cutoff of 510 eV and end at 561, the one k-point (¼, ¼, ¼) and 0.01 eV of Gaussian smearing. The meta-GGA r²SCAN and the screened hybrid HSE06 each relaxed all the atoms, at a fixed lattice. The learned potential PET-MAD proposed the forms. Each defect is in its lowest held charge, and a group such as OH is whole unless a note says otherwise. A layer's band edges are calculated apart, in the same functional on a k-mesh, and lined up by the potential at its inner atoms. They are the bulk material's, and lack a thin layer's confinement, though a monolayer's are those of the lone sheet. A crystal's have r²SCAN's shift from spin–orbit coupling, which nothing else has, and a glass's lie in the tails of its bands. Against 10 measured activation energies of H₂'s reaction with dangling bonds and of the H's loss, with zero-point terms, HSE06 was 0.35 eV off on average (16% of their size). That missed our marks, but beat predicting no change between like cases. The others' mean misses were: HISS 0.36 eV (17%), r²SCAN 0.39 eV (18%). At the Si and Ge of a channel, its barriers counted from H₂ in the gas were on average 0.33 eV too low (21%), and its energies to free an H atom 0.48 eV too high (18%). Some of the measured barriers count from H₂ dissolved in the oxide, which could move that first error by 0.1 eV (6%) either way. Those are all in Si, SiGe, SiC or SiO₂, and no other material's, passivant's or step's energy was checked. r²SCAN's anharmonic X–H stretches were on average 2.6% from 12 measured ones, some of them on free surfaces. That failed our check, as it did no better between like cases than predicting no change. Against 10 measured levels of dangling bonds at Si and SiC under SiO₂, HSE06 was 0.58 eV off on average (28% of the gap). That failed our check, as it did no better between like cases than predicting no change. On Si its +1/0 levels were on average 0.31 eV too low (28%), and its 0/−1 levels 0.13 eV too high (12%). On SiC those of a C adatom over a second-layer C, which may not be the measured centre, were 2.01 eV too high (62%). On the hollow site, which was tried afterwards, its +1/0 level was 0.43 eV too low (13%), and its 0/−1 level 0.92 eV too high (28%). Against 46 measured levels of main-group defects in bulk crystals, placed in the middle of such stacks' channels, HSE06 gave a value for 43, and was 0.13 eV off on average (7% of the gap). That missed our marks, but beat predicting no change between like cases. Against 24 measured levels of transition metals placed likewise, HSE06 was 0.18 eV off on average (13% of the gap). That passed our check. Against 9 measured levels in insulators, which are less surely assigned, HSE06 gave a value for 7, and was 0.54 eV off on average (8% of the insulator's calculated gap), mostly too low. That missed our marks, but beat predicting no change between like cases. Against 36 measured valence offsets at insulators, HSE06 was 0.73 eV off on average (36% of their size), mostly too low. That missed our marks, but beat predicting no change between like cases. HSE06's isotropic hyperfine couplings were a median of 22% from 9 measured ones. That missed our marks, but beat predicting no change between like cases. For SiO₂ on the polar faces of GaN, the HSE06 barrier for holes from GaN into amorphous SiO₂, at its (0001) face, is 1.16 eV (53%) under the median of 4 laboratories' measurements, which span 1.4 eV. For SiO₂ on the polar faces of GaN, the HSE06 barrier for holes from GaN into amorphous SiO₂, at its (000-1) face, is 1.60 eV (60%) under the median of 2 laboratories' measurements, which span 1.1 eV. For SiO₂ on the polar faces of GaN, the HSE06 barrier for electrons from GaN into amorphous SiO₂, at its (0001) face, is 0.31 eV (11%) over one laboratory's measurement. For SiO₂ on the polar faces of GaN, the HSE06 barrier for electrons from GaN into amorphous SiO₂, at its (000-1) face, is 1.10 eV (52%) over one laboratory's measurement."], "members": [{"member": "a dangling bond on Ga, backed by three N, at H155, 0.7 Å into the GaN from interface 1, the Ga face, (0001), of GaN under SiO₂", "note": "The stack was built round an H atom at this site, so a larger passivant may have less room than one that was there as the insulator grew. In HSE06 the passivant isn't only a cap, as it also bonds to other atoms: in charge 0, Ga149. Such a charge's energies aren't those of one bond.", "HSE06": -0.54, "HISS": -0.34, "TASK": -1.2, "r²SCAN": -0.77}, {"member": "a dangling bond on Ga, backed by three N, at H156, 0.6 Å into the GaN from interface 1, the Ga face, (0001), of GaN under SiO₂", "note": "In HSE06 these two charges are never the lowest together. The stack was built round an H atom at this site, so a larger passivant may have less room than one that was there as the insulator grew. In HSE06 the passivant isn't only a cap, as it also bonds to other atoms: in charge +2, N122; in charge +1, Ga136; in charge 0, Ga136 and Ga137. Such a charge's energies aren't those of one bond.", "HSE06": -0.02, "HISS": 0.49, "TASK": -0.61, "r²SCAN": -0.49}, {"member": "a dangling bond on N, backed by three Ga, at H174, 1.0 Å into the GaN from interface 2, the N face, (000-1), of GaN under SiO₂", "note": "In HSE06 these two charges are never the lowest together. The stack was built round an H atom at this site, so a larger passivant may have less room than one that was there as the insulator grew. In HSE06's charge +2 the group has come apart, as H268 has left it. With the passivant: In HSE06's charge +2 every held start rebonded, so that the defect left the site at which it was made, or spread into the glass. A level to a charge that stayed includes that rearrangement, which needn't be undone when the carrier returns. With the passivant: In r²SCAN charge +1 lies 0.26 eV lower, by its relaxation alone, once the defect has moved to a site nearby, which isn't counted here.", "HSE06": 0.22, "HISS": 0.36, "TASK": -0.28, "r²SCAN": -0.18}], "agreement": {"margin": 0.05, "HISS against HSE06": {"on_each_member's_sign": {"agree": 2, "disagree": 0, "too_close_to_tell": 1}, "on_each_pair's_order": {"agree": 2, "disagree": 1}, "mean_difference": 0.283, "mean_absolute_difference_as_percent_of_the_mean_size": 109.0, "mean_absolute_difference_in_changes_between_members_as_percent_of_their_mean_size": 48.7}, "TASK against HSE06": {"on_each_member's_sign": {"agree": 1, "disagree": 1, "too_close_to_tell": 1}, "on_each_pair's_order": {"agree": 3, "disagree": 0}, "mean_difference": -0.583, "mean_absolute_difference_as_percent_of_the_mean_size": 224.4, "mean_absolute_difference_in_changes_between_members_as_percent_of_their_mean_size": 21.1}, "r²SCAN against HSE06": {"on_each_member's_sign": {"agree": 1, "disagree": 1, "too_close_to_tell": 1}, "on_each_pair's_order": {"agree": 3, "disagree": 0}, "mean_difference": -0.367, "mean_absolute_difference_as_percent_of_the_mean_size": 141.0, "mean_absolute_difference_in_changes_between_members_as_percent_of_their_mean_size": 31.6}}}, {"quantity": "the level +2/+1 with the passivant, in eV over the valence edge of GaN", "methods_and_checks": ["Plane-wave PAW DFT, with waves that fade out about a cutoff of 510 eV and end at 561, the one k-point (¼, ¼, ¼) and 0.01 eV of Gaussian smearing. The meta-GGA r²SCAN and the screened hybrid HSE06 each relaxed all the atoms, at a fixed lattice. The learned potential PET-MAD proposed the forms. Each defect is in its lowest held charge, and a group such as OH is whole unless a note says otherwise. A layer's band edges are calculated apart, in the same functional on a k-mesh, and lined up by the potential at its inner atoms. They are the bulk material's, and lack a thin layer's confinement, though a monolayer's are those of the lone sheet. A crystal's have r²SCAN's shift from spin–orbit coupling, which nothing else has, and a glass's lie in the tails of its bands. Against 10 measured activation energies of H₂'s reaction with dangling bonds and of the H's loss, with zero-point terms, HSE06 was 0.35 eV off on average (16% of their size). That missed our marks, but beat predicting no change between like cases. The others' mean misses were: HISS 0.36 eV (17%), r²SCAN 0.39 eV (18%). At the Si and Ge of a channel, its barriers counted from H₂ in the gas were on average 0.33 eV too low (21%), and its energies to free an H atom 0.48 eV too high (18%). Some of the measured barriers count from H₂ dissolved in the oxide, which could move that first error by 0.1 eV (6%) either way. Those are all in Si, SiGe, SiC or SiO₂, and no other material's, passivant's or step's energy was checked. r²SCAN's anharmonic X–H stretches were on average 2.6% from 12 measured ones, some of them on free surfaces. That failed our check, as it did no better between like cases than predicting no change. Against 10 measured levels of dangling bonds at Si and SiC under SiO₂, HSE06 was 0.58 eV off on average (28% of the gap). That failed our check, as it did no better between like cases than predicting no change. On Si its +1/0 levels were on average 0.31 eV too low (28%), and its 0/−1 levels 0.13 eV too high (12%). On SiC those of a C adatom over a second-layer C, which may not be the measured centre, were 2.01 eV too high (62%). On the hollow site, which was tried afterwards, its +1/0 level was 0.43 eV too low (13%), and its 0/−1 level 0.92 eV too high (28%). Against 46 measured levels of main-group defects in bulk crystals, placed in the middle of such stacks' channels, HSE06 gave a value for 43, and was 0.13 eV off on average (7% of the gap). That missed our marks, but beat predicting no change between like cases. Against 24 measured levels of transition metals placed likewise, HSE06 was 0.18 eV off on average (13% of the gap). That passed our check. Against 9 measured levels in insulators, which are less surely assigned, HSE06 gave a value for 7, and was 0.54 eV off on average (8% of the insulator's calculated gap), mostly too low. That missed our marks, but beat predicting no change between like cases. Against 36 measured valence offsets at insulators, HSE06 was 0.73 eV off on average (36% of their size), mostly too low. That missed our marks, but beat predicting no change between like cases. HSE06's isotropic hyperfine couplings were a median of 22% from 9 measured ones. That missed our marks, but beat predicting no change between like cases. For SiO₂ on the polar faces of GaN, the HSE06 barrier for holes from GaN into amorphous SiO₂, at its (0001) face, is 1.16 eV (53%) under the median of 4 laboratories' measurements, which span 1.4 eV. For SiO₂ on the polar faces of GaN, the HSE06 barrier for holes from GaN into amorphous SiO₂, at its (000-1) face, is 1.60 eV (60%) under the median of 2 laboratories' measurements, which span 1.1 eV. For SiO₂ on the polar faces of GaN, the HSE06 barrier for electrons from GaN into amorphous SiO₂, at its (0001) face, is 0.31 eV (11%) over one laboratory's measurement. For SiO₂ on the polar faces of GaN, the HSE06 barrier for electrons from GaN into amorphous SiO₂, at its (000-1) face, is 1.10 eV (52%) over one laboratory's measurement."], "members": [{"member": "a dangling bond on Ga, backed by three N, at H156, 0.6 Å into the GaN from interface 1, the Ga face, (0001), of GaN under SiO₂", "note": "In HSE06 these two charges are never the lowest together. The stack was built round an H atom at this site, so a larger passivant may have less room than one that was there as the insulator grew. In HSE06 the passivant isn't only a cap, as it also bonds to other atoms: in charge +2, N122; in charge +1, Ga136; in charge 0, Ga136 and Ga137. Such a charge's energies aren't those of one bond.", "HSE06": 0.0, "HISS": 0.22, "TASK": -0.94, "r²SCAN": -0.79}, {"member": "a dangling bond on N, backed by three Ga, at H174, 1.0 Å into the GaN from interface 2, the N face, (000-1), of GaN under SiO₂", "note": "In HSE06 these two charges are never the lowest together. The stack was built round an H atom at this site, so a larger passivant may have less room than one that was there as the insulator grew. In HSE06's charge +2 the group has come apart, as H268 has left it. With the passivant: In HSE06's charge +2 every held start rebonded, so that the defect left the site at which it was made, or spread into the glass. A level to a charge that stayed includes that rearrangement, which needn't be undone when the carrier returns. With the passivant: In r²SCAN charge +1 lies 0.26 eV lower, by its relaxation alone, once the defect has moved to a site nearby, which isn't counted here.", "HSE06": 0.86, "HISS": 1.2, "TASK": 0.59, "r²SCAN": 0.25}], "agreement": {"margin": 0.05, "HISS against HSE06": {"on_each_member's_sign": {"agree": 1, "disagree": 0, "too_close_to_tell": 1}, "on_each_pair's_order": {"agree": 1, "disagree": 0}, "mean_difference": 0.28, "mean_absolute_difference_as_percent_of_the_mean_size": 65.1, "mean_absolute_difference_in_changes_between_members_as_percent_of_their_mean_size": 14.0}, "TASK against HSE06": {"on_each_member's_sign": {"agree": 1, "disagree": 0, "too_close_to_tell": 1}, "on_each_pair's_order": {"agree": 1, "disagree": 0}, "mean_difference": -0.605, "mean_absolute_difference_as_percent_of_the_mean_size": 140.7, "mean_absolute_difference_in_changes_between_members_as_percent_of_their_mean_size": 77.9}, "r²SCAN against HSE06": {"on_each_member's_sign": {"agree": 1, "disagree": 0, "too_close_to_tell": 1}, "on_each_pair's_order": {"agree": 1, "disagree": 0}, "mean_difference": -0.7, "mean_absolute_difference_as_percent_of_the_mean_size": 162.8, "mean_absolute_difference_in_changes_between_members_as_percent_of_their_mean_size": 20.9}}}, {"quantity": "the level +2/0 with the passivant, in eV over the valence edge of GaN", "methods_and_checks": ["Plane-wave PAW DFT, with waves that fade out about a cutoff of 510 eV and end at 561, the one k-point (¼, ¼, ¼) and 0.01 eV of Gaussian smearing. The meta-GGA r²SCAN and the screened hybrid HSE06 each relaxed all the atoms, at a fixed lattice. The learned potential PET-MAD proposed the forms. Each defect is in its lowest held charge, and a group such as OH is whole unless a note says otherwise. A layer's band edges are calculated apart, in the same functional on a k-mesh, and lined up by the potential at its inner atoms. They are the bulk material's, and lack a thin layer's confinement, though a monolayer's are those of the lone sheet. A crystal's have r²SCAN's shift from spin–orbit coupling, which nothing else has, and a glass's lie in the tails of its bands. Against 10 measured activation energies of H₂'s reaction with dangling bonds and of the H's loss, with zero-point terms, HSE06 was 0.35 eV off on average (16% of their size). That missed our marks, but beat predicting no change between like cases. The others' mean misses were: HISS 0.36 eV (17%), r²SCAN 0.39 eV (18%). At the Si and Ge of a channel, its barriers counted from H₂ in the gas were on average 0.33 eV too low (21%), and its energies to free an H atom 0.48 eV too high (18%). Some of the measured barriers count from H₂ dissolved in the oxide, which could move that first error by 0.1 eV (6%) either way. Those are all in Si, SiGe, SiC or SiO₂, and no other material's, passivant's or step's energy was checked. r²SCAN's anharmonic X–H stretches were on average 2.6% from 12 measured ones, some of them on free surfaces. That failed our check, as it did no better between like cases than predicting no change. Against 10 measured levels of dangling bonds at Si and SiC under SiO₂, HSE06 was 0.58 eV off on average (28% of the gap). That failed our check, as it did no better between like cases than predicting no change. On Si its +1/0 levels were on average 0.31 eV too low (28%), and its 0/−1 levels 0.13 eV too high (12%). On SiC those of a C adatom over a second-layer C, which may not be the measured centre, were 2.01 eV too high (62%). On the hollow site, which was tried afterwards, its +1/0 level was 0.43 eV too low (13%), and its 0/−1 level 0.92 eV too high (28%). Against 46 measured levels of main-group defects in bulk crystals, placed in the middle of such stacks' channels, HSE06 gave a value for 43, and was 0.13 eV off on average (7% of the gap). That missed our marks, but beat predicting no change between like cases. Against 24 measured levels of transition metals placed likewise, HSE06 was 0.18 eV off on average (13% of the gap). That passed our check. Against 9 measured levels in insulators, which are less surely assigned, HSE06 gave a value for 7, and was 0.54 eV off on average (8% of the insulator's calculated gap), mostly too low. That missed our marks, but beat predicting no change between like cases. Against 36 measured valence offsets at insulators, HSE06 was 0.73 eV off on average (36% of their size), mostly too low. That missed our marks, but beat predicting no change between like cases. HSE06's isotropic hyperfine couplings were a median of 22% from 9 measured ones. That missed our marks, but beat predicting no change between like cases. For SiO₂ on the polar faces of GaN, the HSE06 barrier for holes from GaN into amorphous SiO₂, at its (0001) face, is 1.16 eV (53%) under the median of 4 laboratories' measurements, which span 1.4 eV. For SiO₂ on the polar faces of GaN, the HSE06 barrier for holes from GaN into amorphous SiO₂, at its (000-1) face, is 1.60 eV (60%) under the median of 2 laboratories' measurements, which span 1.1 eV. For SiO₂ on the polar faces of GaN, the HSE06 barrier for electrons from GaN into amorphous SiO₂, at its (0001) face, is 0.31 eV (11%) over one laboratory's measurement. For SiO₂ on the polar faces of GaN, the HSE06 barrier for electrons from GaN into amorphous SiO₂, at its (000-1) face, is 1.10 eV (52%) over one laboratory's measurement."], "members": [{"member": "a dangling bond on Ga, backed by three N, at H156, 0.6 Å into the GaN from interface 1, the Ga face, (0001), of GaN under SiO₂", "note": "The stack was built round an H atom at this site, so a larger passivant may have less room than one that was there as the insulator grew. In HSE06 the passivant isn't only a cap, as it also bonds to other atoms: in charge +2, N122; in charge +1, Ga136; in charge 0, Ga136 and Ga137. Such a charge's energies aren't those of one bond.", "HSE06": -0.01, "HISS": 0.35, "TASK": -0.78, "r²SCAN": -0.64}, {"member": "a dangling bond on N, backed by three Ga, at H174, 1.0 Å into the GaN from interface 2, the N face, (000-1), of GaN under SiO₂", "note": "The stack was built round an H atom at this site, so a larger passivant may have less room than one that was there as the insulator grew. In HSE06's charge +2 the group has come apart, as H268 has left it. With the passivant: In HSE06's charge +2 every held start rebonded, so that the defect left the site at which it was made, or spread into the glass. A level to a charge that stayed includes that rearrangement, which needn't be undone when the carrier returns. With the passivant: In r²SCAN charge +1 lies 0.26 eV lower, by its relaxation alone, once the defect has moved to a site nearby, which isn't counted here.", "HSE06": 0.54, "HISS": 0.78, "TASK": 0.15, "r²SCAN": 0.03}], "agreement": {"margin": 0.05, "HISS against HSE06": {"on_each_member's_sign": {"agree": 1, "disagree": 0, "too_close_to_tell": 1}, "on_each_pair's_order": {"agree": 1, "disagree": 0}, "mean_difference": 0.3, "mean_absolute_difference_as_percent_of_the_mean_size": 109.1, "mean_absolute_difference_in_changes_between_members_as_percent_of_their_mean_size": 21.8}, "TASK against HSE06": {"on_each_member's_sign": {"agree": 1, "disagree": 0, "too_close_to_tell": 1}, "on_each_pair's_order": {"agree": 1, "disagree": 0}, "mean_difference": -0.58, "mean_absolute_difference_as_percent_of_the_mean_size": 210.9, "mean_absolute_difference_in_changes_between_members_as_percent_of_their_mean_size": 69.1}, "r²SCAN against HSE06": {"on_each_member's_sign": {"agree": 0, "disagree": 0, "too_close_to_tell": 2}, "on_each_pair's_order": {"agree": 1, "disagree": 0}, "mean_difference": -0.57, "mean_absolute_difference_as_percent_of_the_mean_size": 207.3, "mean_absolute_difference_in_changes_between_members_as_percent_of_their_mean_size": 21.8}}}]}